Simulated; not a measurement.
{"formula": "SrYCuSe2S", "space_group": "Cmcm", "property": "Seebeck coefficient against doping and temperature", "of": {"carriers": "holes"}, "method": {"name": "Boltzmann equation at a constant relaxation time, on HSE06's bands with spin–orbit coupling, as our own script fitted them to its levels and r²SCAN's", "program": "The DFT code and BoltzTraP2 26.3.1", "known_error": "In our only tests with gaps over 1 eV in r²SCAN, on three oxides and TiCoSb, whose gaps reach 2.2 eV, it fell short of all 14 measured coefficients, typically by a third. Our checks add no k-points between the lines that a note describes, so a value can occasionally be off by several times what they show, above all where many bands cross near an edge, as in a supercell."}, "notes": ["Each mass is that of one parabolic band with as many holes and the same conductivity or Seebeck coefficient.", "The values without an axis are for grains of all orientations side by side.", "While one sign of carrier conducts, the coefficient depends on how the relaxation time changes with energy, and not on its length. The second set of values has scattering in proportion to the density of states, which in doped crystals missed measurements by more, nearly always falling short, and sometimes had the wrong sign.", "Doping only moves the Fermi level in the static crystal's bands, which is crude at 10²¹ per cm³. Phonon drag and polarons are left out, and whether the crystal can be so doped or so heated isn't calculated.", "The remaining notes are on the crystal's structure and ground state.", "r²SCAN puts Cu's and Ag's filled d levels too high, so such a compound's gap is typically 0.6 to 1.1 eV too narrow, and can close."], "caution": "Some of these results are doubtful; see the notes after them.", "values": {"net_doping_per_cm3": [1e+18, 1e+19, 1e+20, 1e+21], "seebeck_coefficient_microvolt_per_K": {"300 K": [481, 292, 138, 48], "600 K": [607, 411, 227, 92], "900 K": [679, 481, 289, 131]}, "seebeck_coefficient_with_scattering_by_density_of_states_microvolt_per_K": {"300 K": [383, 196, 73, 12], "600 K": [510, 315, 142, 31], "900 K": [582, 385, 198, 54]}, "seebeck_coefficient_by_axis_microvolt_per_K": {"a": {"300 K": [466, 278, 136, 50], "600 K": [604, 407, 226, 97], "900 K": [680, 482, 291, 134]}, "b": {"300 K": [502, 310, 146, 56], "600 K": [623, 426, 239, 99], "900 K": [690, 492, 299, 131]}, "c": {"300 K": [487, 296, 134, null], "600 K": [595, 398, 210, 70], "900 K": [660, 463, 270, 123]}}, "conductivity_over_relaxation_time_1e18_per_ohm_m_s": {"300 K": [0.036, 0.35, 3.1, 23], "600 K": [0.029, 0.29, 2.8, 22], "900 K": [0.025, 0.25, 2.5, 20]}, "conductivity_over_relaxation_time_by_axis_1e18_per_ohm_m_s": {"a": {"300 K": [0.051, 0.48, 4.0, 30], "600 K": [0.039, 0.38, 3.6, 29], "900 K": [0.033, 0.33, 3.2, 27]}, "b": {"300 K": [0.029, 0.29, 2.9, 26], "600 K": [0.028, 0.27, 2.7, 25], "900 K": [0.025, 0.25, 2.5, 22]}, "c": {"300 K": [0.027, 0.27, 2.4, 14], "600 K": [0.022, 0.22, 2.0, 13], "900 K": [0.017, 0.17, 1.7, 12]}}, "undoped_seebeck_coefficient_microvolt_per_K": {"900 K": -380}, "undoped_seebeck_coefficient_with_scattering_by_density_of_states_microvolt_per_K": {"900 K": -861}, "undoped_seebeck_coefficient_by_axis_microvolt_per_K": {"a": {"900 K": -494}, "b": {"900 K": -258}, "c": {"900 K": -273}}, "undoped_conductivity_over_relaxation_time_1e18_per_ohm_m_s": {"900 K": 3.6e-05}, "undoped_conductivity_over_relaxation_time_by_axis_1e18_per_ohm_m_s": {"a": {"900 K": 5.4e-05}, "b": {"900 K": 3.1e-05}, "c": {"900 K": 2.2e-05}}, "undoped_carriers_of_each_sign_per_cm3": {"900 K": 460000000000000.0}, "fermi_level_below_the_valence_band_top_eV": {"300 K": [-0.07, -0.01, 0.08, 0.26], "600 K": [-0.22, -0.1, 0.03, 0.25], "900 K": [-0.4, -0.22, -0.03, 0.22]}, "conductivity_mass_in_electron_masses": {"300 K": [0.79, 0.82, 0.92, 1.2], "600 K": [0.96, 0.96, 1.0, 1.3], "900 K": [1.1, 1.1, 1.1, 1.4]}, "seebeck_mass_in_electron_masses": {"300 K": [0.91, 0.95, 1.2, 1.6], "600 K": [1.2, 1.2, 1.3, 1.6], "900 K": [1.4, 1.4, 1.4, 1.7]}, "highest_power_factor_over_relaxation_time_1e10_W_per_m_K2_s": {"300 K": 6.1, "600 K": 19, "900 K": 35}, "doping_at_that_power_factor_per_cm3": {"300 K": 2e+20, "600 K": 7e+20, "900 K": 1e+21}, "seebeck_coefficient_at_that_power_factor_microvolt_per_K": {"300 K": 110, "600 K": 107, "900 K": 131}, "gap_of_these_bands_eV": 1.9}, "structure": {"cell": {"a": 4.041, "b": 13.399, "c": 10.32}, "sites": [["Sr", "4c", 0, 0.2613, 0.25], ["Y", "4a", 0, 0, 0], ["Cu", "4c", 0, 0.5253, 0.25], ["Se", "8f", 0, 0.3586, 0.5661], ["S", "4c", 0, 0.9294, 0.25]], "relaxed_in": "r²SCAN", "starting_structure": "a calculated one from the Open Quantum Materials Database"}, "ground_state": {"method": "r²SCAN", "program": "dft", "energy_above_hull_meV_per_atom": 0, "magnetic_order": "none"}, "notes_on_the_results": {"notes": ["The bands are r²SCAN's, corrected by a fit to HSE06's own levels at 51 k-points. Near the edges the fit misses a point that is left out of it by about 10 meV, on average.", "The bands have a gap of 1.90 eV, against a gap of 1.34 eV in r²SCAN with spin–orbit coupling.", "Within 0.3 eV of their top, the valence bands have maxima at Γ (one valley), at Γ (one valley, 0.04 eV lower) and at Γ (one valley, 0.21 eV lower).", "The sums count the calculated bands' states within 1.2 eV of the band edges, with BoltzTraP2's limit on the Fermi function's argument (fd._FD_XMAX) set to 60. For the second set, our script finds the mean squared velocity at each energy in bins of 0.005 meV, on up to eight randomly shifted k-meshes.", "BoltzTraP2 interpolated the bands from 309 k-points that symmetry leaves distinct, and misses further points near the edges by about 1 meV. The crystal's lattice planes lie up to 10.3 Å apart, so each k-point near a band edge was put on a line of 12 across the zone, at right angles to those planes. As a check, the sums were repeated with lines of half as many, and with a Fourier series that is smoother from one line to the next, each time with other random shifts. That changes the given tables of Seebeck coefficients and conductivities by 3% or less, with a coefficient's size taken as at least 86 μV/K and at most 500. Any that it changes by over 5%, or doesn't give, is null, as is an axis's coefficient wherever its conductivity is. So is any mass or power factor that rests on one, or itself changes by over 10%, or whose best doping isn't settled.", "The undoped values hang on the gap, and the coefficient above all on the assumption that electrons and holes have the same relaxation time. At 900 K they hold only for a perfect crystal, since a real one's defects can outnumber so few carriers. At 300 and 600 K so few carriers cross the gap that they aren't given.", "The highest power factor is sought among the dopings of 10¹⁷ to 10²¹ per cm³ that give the coefficient the carriers' own sign, and leave the Fermi level within 0.5 eV of the gap. At 900 K it is still rising at one of those limits."]}, "run_times": {"this_property": ["r²SCAN+SOC single point with band energies, 5 runs (12 atoms, 48 k-points): from 24 s (bands at 9 k-points) to 56 s (bands at 58 k-points) on 16 vCPUs (Intel Xeon), summing to 3.0 min.", "Gaussian-process model of a hybrid's correction to the bands, 4 runs: 1 s each on 4 vCPUs (AMD EPYC), summing to 4 s.", "HSE06+SOC single point with band energies, 4 runs (12 atoms, 20 k-points, light settings): from 2.0 min (bands at 9 k-points) to 2.4 min (bands at 12 k-points) on 32 vCPUs (Intel Xeon), summing to 8.9 min.", "r²SCAN+SOC single point with band energies, 2 runs (12 atoms, 48 k-points, bands at 88 k-points): 1.9 to 2.2 min each on 16 vCPUs (Intel Xeon).", "BoltzTraP2, band interpolation and Boltzmann transport, 3 runs (12 atoms, 9 bands): from 7 s to 10 s (both of those: 309 irreducible k-points) on 4 vCPUs (AMD EPYC), summing to 25 s.", "BoltzTraP2, band interpolation and search for valleys (12 atoms, 9 bands, 139 irreducible k-points): 2 s on 4 vCPUs (AMD EPYC).", "Together these used 6.7 vCPU-hours."]}}